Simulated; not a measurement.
{"formula": "BaAlRuO6", "space_group": "P312", "property": "effective masses", "method": {"name": "r²SCAN without spin–orbit coupling or phonons, as the bare bands' conductivity masses, averaged over each edge's carriers at 300 K", "program": "The DFT code and BoltzTraP2 26.3.1"}, "notes": ["A carrier's mass is the harmonic mean over directions.", "The distance to the next band is the least at one k-point, among the states within 0.1 eV of the edge.", "The masses are averaged over magnetic domains.", "The moments are held in their order, which a real crystal may have lost at 300 K. Another order, even of nearly the same energy, can halve or double a heavy mass.", "The remaining notes are on the crystal's structure and ground state.", "r²SCAN can choose the wrong magnetic order, or give one to a crystal that really has none."], "caution": "Some of these results are doubtful; see the notes after them.", "values": {"electron_mass_mₑ": 5.9, "electron_masses_by_direction_mₑ": {"in the ab plane": 8.4, "along c": 3.7}, "electron_density_of_states_mass_mₑ": 7.2, "effective_density_of_conduction_states_at_300_K_per_cm3": 4.8e+20, "distance_to_the_next_conduction_band_of_its_spin_eV": 0.09, "hole_mass_mₑ": 4.0, "hole_masses_by_direction_mₑ": {"in the ab plane": 3.5, "along c": 5.1}, "hole_density_of_states_mass_mₑ": 3.4, "effective_density_of_valence_states_at_300_K_per_cm3": 1.6e+20, "distance_to_the_next_valence_band_of_its_spin_eV": 0.64}, "structure": {"cell": {"a": 5.073, "c": 5.644}, "sites": [["Ba", "1a", 0, 0, 0], ["Al", "1d", "1/3", "2/3", 0.5], ["Ru", "1f", "2/3", "1/3", 0.5], ["O", "6l", 0.411, 0.0017, 0.6932]], "relaxed_in": "r²SCAN", "starting_structure": "a calculated one from the Alexandria database"}, "ground_state": {"method": "r²SCAN", "program": "dft", "energy_above_hull_meV_per_atom": 95, "magnetic_order": "antiferromagnetic"}, "notes_on_the_results": {"notes": ["The gap of these bands, 0.59 eV, is well under HSE06's, 1.76, but HSE06 can overstate the gaps of such compounds, so either may be the nearer.", "The real crystal may be a metal, without these band edges.", "The magnetic cell is twice as large as the crystal's primitive cell. That folds the bands, so the next band can be the same one, brought from another wavevector.", "The remaining notes are on the crystal's structure and ground state.", "Without a U, the gap in r²SCAN of a compound with moments on an open d shell can be several times too narrow.", "The ground state leaves out spin–orbit coupling, which is strong on Ru, and can change or remove the moments, and with them the order and any gap."], "on_the_method": {"known_error": "We have no test on magnets or on bands as narrow as its electrons' and holes', whose masses depend strongly on the functional, and whose real carriers often hop as small polarons."}}, "run_times": {"this_property": ["r²SCAN single point with band energies, 5 runs (18 atoms, 256 k-points, spin-polarised): from 23 s (bands at 1 k-point) to 1.7 min (bands at 320 k-points) on 16 vCPUs (AMD EPYC), summing to 4.8 min.", "BoltzTraP2, band interpolation and Boltzmann transport (18 atoms, 10 bands, 309 irreducible k-points): 6 s on 4 vCPUs (AMD EPYC).", "Together these used 77 vCPU-minutes."]}}